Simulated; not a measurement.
{"title": "Selective deposition: Mo(PhEt)₂ [bis(ethylbenzene)molybdenum] on a layer of the inhibitor hexyne [3-hexyne] on bare TiN(100)", "layer": {"each_molecule_binds_by": "hexyne → C₆H₉* + ½ H₂", "molecules_in_the_full_cell": 5, "molecules_per_nm2": 2.8, "note": "The layer is taken as given here, whether or not it would form and last at a process's temperature."}, "notation": "A star marks what is bound to the surface, and an inhibitor's group is written as its formula in square brackets.", "series": [{"series": "Selective deposition: Mo(PhEt)₂ [bis(ethylbenzene)molybdenum] on a layer of hexyne [3-hexyne] on each surface", "what_changes": "the surface"}, {"series": "Selective deposition: each precursor on a layer of hexyne [3-hexyne] on bare TiN(100)", "what_changes": "the precursor"}, {"series": "Selective deposition: Mo(PhEt)₂ [bis(ethylbenzene)molybdenum] on a layer of each inhibitor on bare TiN(100)", "what_changes": "the inhibitor"}], "method": {"slab": "The slab was cut from the bulk crystal, with 4 atomic layers. The lowest 2 are held at the bulk's places. Its pattern was then repeated in a wider cell. Learned potentials proposed the layer's packing. For this record DFT relaxed all but the 80 held atoms of the slab's 235 (Ti₈₀C₃₀H₄₅N₈₀), in a periodic cell of 13.36 by 13.36 Å at 90° (1.78 nm²) that is 30 Å high. Those atoms and that height are the full layer's.", "dft": "Plane-wave PAW DFT, with a cutoff of 510 eV (around which the plane waves fade out), a 2×2 mesh of k-points shifted from Γ by 0.5 and 0.5 of a step, Gaussian smearing of 0.2 eV and a dipole correction. Each gas is one molecule in a box, at the same cutoff. Structures were converged on r²SCAN+rVV10's own forces, to 0.05 eV/Å, or at worst 0.1, unless a doubt says otherwise, by our optimiser, in which a learned potential only chooses the next point. Each energy is then a single point with a search for lower electronic states, magnetic ones included. The values in optB88-vdW and rev-vdW-DF2 are such single points on r²SCAN+rVV10's structures, and not those methods' own minima or saddles.", "search": "The structures were proposed by the potential PET-MAD (PET-MAD-S 1.6, learned from r²SCAN without spin), with D3(BJ) added. For binding, the whole precursor was dropped on the layer from up to 40 starts, and the lowest were briefly annealed with the layer. A reaction's own start counts as bound too, unless the potential's way in to it has a hump that would hinder it. A lower start behind such a hump is noted, or listed as a reaction if it binds by over 1.8 eV. Each search's energies count from the lowest, in DFT, of a few forms of the layer alone, among them any lower one that it had itself made. These reactions were searched, unless a note says otherwise: the sort that is fastest on the clean face and up to two others, at the roomiest places that the layer leaves, and the likeliest of a few sorts of attack on the inhibitor. For each, the precursor was lowered into the layer from up to 40 starts, held with its bonds half made, and annealed. The lowest structures were climbed to saddles, or scanned along those bonds. Where the top was low, the precursor was also drawn back out by stages, to look for a higher point on its way in. DFT then converged the best path's top and its products, but didn't follow the path between them. A saddle has a negative curvature in DFT along the reacting bonds, and may have soft unstable motions besides. Where none was reached, the top is a structure that springs held, without the springs' energy, which can lie above or below the true saddle. Where the way in has a top too, the values are for the one whose free energy at 500 K is estimated to be higher, and each rate takes whichever is higher by its own method and temperature. A second learned potential also annealed some of the best structures, and its structure is used where DFT found that clearly lower. A lower pose or path, or another reaction altogether, may exist.", "warnings": "The optimiser's points go through the program's interface for dynamics, which can warn of a trajectory's energy whenever the search jumps to an unrelated structure. A real change of electronic state at a given structure shows against its single point, and is then listed as a doubt.", "states": "All of these are r²SCAN+rVV10's, unless a key names another method. An atom's number is its place in the cell, and a bonded neighbour is any atom within about 1.3 times the sum of the covalent radii, which at a saddle can be a mere contact. Energies count from the surface before the step, with any arriving gas far away. The dipole is the whole cell's, and is positive where its positive end is on top. The room above a site is the mean distance to the inhibitors' nearest heavy atom from points 1.5, 3 and 4.5 Å above it, each counted up to 6 Å. Positions are those of the precursor and the atoms that hold it, with the vacuum along +z.", "rates": "Rates are by transition-state theory, from each named method's energies on r²SCAN+rVV10's structures, with a value for each temperature. The spread is the range of the methods' logarithms. rev-vdW-DF2 and optB88-vdW are close kin, so their agreement shows little. Gases are ideal, with their translation, rigid rotation, symmetry number and spin. Estimated vibrations come from a rule of ours, which turns a gas's rigid motions into soft vibrations and is fitted to calculated ones, so their prefactors are only typical ones. On 919 calculated states, most of them outside that fit, it misses the free energy's thermal part by 12% on average (about 13-fold in a rate at 280 °C), and by far more with bulky ligands, so it's shifted to match a like calculated state where there is one. For a bulky precursor that is bonded or reacting on an insulator's layer, that shift instead comes from fits of ours to how tightly its structure is held, made on about 4,000 calculated states. With each face left out in turn, they miss those states' thermal part by 5% on average (about threefold in a rate at 250 °C). They're less sure in the most crowded states, and at a top that is no saddle. On a conductor's layer the same fits are used, and are less sure, since they were made on insulators. They're corrected there by half of their mean miss on the clean face, for that precursor or else for others. Every site is taken to cover 0.2 nm², to match the calculated one, to ignore its neighbours and to trap each molecule that strikes it while it's empty. Desorption follows from that by detailed balance. “At once” marks a constant over kT/h, about 10¹³ s⁻¹, where this theory fails and no spread is given. A reaction's rate is how fast an unreacted site is converted for good, if that were its only reaction. A product can fall back until its by-product leaves, or until a further step uses it up, which is assumed to take a second. Only the time that a site spends unreacted is counted, so a rate can exceed that step's. An H atom that splits off an arriving molecule on a metal is assumed not to return. The rate includes the wait for a molecule, so it can't exceed the collisions, and methods that all reach that limit may still differ on the barrier. Tunnelling, other conformers and a weakly bound molecule's free gliding are left out, so the spread isn't the whole error. These are single steps on an ideal face, and not rates of growth."}, "known_errors": ["This method's transition states missed our check against measurements: r²SCAN+rVV10 put 18 of 19, mostly of small molecules on silicon and metals, lower against the gas than experiments do, and was off by 0.38 eV on average (76% of their mean size, or 3.7 decades in a rate at 250 °C), and rev-vdW-DF2 by 0.30 eV (59%). A second check judged r²SCAN+rVV10's mean errors by pass marks that we fixed beforehand. Its measurements are mostly of small molecules, and its desorptions mostly of weakly bound ones, near 200 K. The 55 free-energy barriers to desorption from metals were 22% off, mostly too high, which passes, but is no better than guessing one value for all (rev-vdW-DF2 was 30% off, mostly too low, and misses). Without Au and Ag r²SCAN+rVV10's error is 32%, which would miss. The 31 on bare oxides and graphite were 18% off, which passes (rev-vdW-DF2 was 29% off, and misses). The 20 prefactors of desorption were 1.5 decades off, mostly too high, which only just passes, but is no better than guessing one value for all. The 16 free-energy barriers to a first reaction on metals were 26% off, mostly too low, which misses (rev-vdW-DF2 was 26% off, mostly too low, and misses). The 14 free-energy barriers to a layer's decomposition on metals were 51% off, mostly too high, which misses, and is no better than guessing one value for all (rev-vdW-DF2 was 50% off, and misses). The worst was four times too high, in a perfect layer that left its fragments no free site, and 3 more layers gave no value. The 10 chances that a precursor reacts at a collision were 4.2 decades off, too high in 8, which misses, and is no better than guessing one value for all (rev-vdW-DF2 was 4.0 decades off, too high in 8, and misses). About half of those references are our estimates from the dose that saturates a face, whereas the calculation is for its best site. The 12 chances that H₂ or CH₄ reacts at a collision with a metal were 1.6 decades off, too high in 12, which passes (rev-vdW-DF2 was 1.0 decades off, too high in 10, and passes). The 43 full layers' densities were 27% off, which misses. On metals the outcome was right for 42 of 43 molecules that react on heating, and 18 of 27 that leave whole, which misses. Another 5 of its slowest cases hadn't ended. No rate was checked for a precursor of Mo, Ru or Hf, on a native oxide, or for any precursor on a layer.", "The layer is one packing in a small periodic cell, on an ideal slab, and a missing molecule repeats in every cell. A real layer has a range of gaps, and boundaries and dirt, and can spread aside to make room. A co-reactant can also change it, as by hydrolysing a silane's remaining ligands. So these numbers don't say whether a real film grows. No barrier in a layer has been checked against a measurement.", "Forty cases on layers were searched again, from another seed and with twice the effort. In r²SCAN+rVV10, 76 bound states moved by 0.06 eV on average (5% of the binding), and three were lower by 0.2 to 0.9 eV. 126 reactions' tops moved by 0.15 eV (13% of their mean distance from the gas's level): 12 were lower by 0.2 to 1.3 eV, and 14 higher by 0.2 to 1.0. So the fastest rate at 250 °C moved over a hundredfold on 17 of 75 faces. Both searches share their potentials and their rules for sites, and can miss the same path.", "Outside the rates, energies are electronic ones, extrapolated to no smearing, with no zero-point, thermal or entropy terms and no spin–orbit coupling. They hold for this slab and coverage, and the slab's size wasn't varied for this case.", "These are calculated steps on ideal slabs, and no forecast of whether or where a film grows, even where the methods agree. A rule that we built on such steps called 22 of 50 published cases of selective deposition rightly (44%), where always saying “no selectivity” gets 25."], "on_the_full_layer": {"doubts": ["Some of these results are doubtful; see the notes after them."], "the_layer_alone": {"room_above_the_roomiest_site_Å": 3.0, "work_function_eV": 3.19, "dipole_e_Å": -0.67}, "binding": {"doubts": ["Some of these results are doubtful; see the notes after them."], "value": {"quantity": "adsorption energy of the whole precursor, which is negative where it binds", "eV": {"r²SCAN+rVV10": -0.79, "optB88-vdW": -1.03, "rev-vdW-DF2": -0.72}, "agreement": "The slab's 3 methods with dispersion agree on the sign, and span 0.31 eV, or 39% of r²SCAN+rVV10's value."}, "held_by": "no bond or hydrogen bond, going by distances", "shortest_distances_Å": {"its H to an inhibitor's C": 2.62}, "height_of_its_Mo_above_the_undisturbed_layer's_highest_heavy_atom_Å": 2.4, "bader_charge_of_the_bound_molecule_e": 0.09, "notes": ["optB88-vdW's values are less sure, since the program warned of the bound precursor (density in vacuum).", "rev-vdW-DF2's values are less sure, since the program warned of the bound precursor (density in vacuum)."], "notes_on_the_results": {"doubts": ["The program warned of the electronic state or energy of the bound precursor (density in vacuum)."]}}, "reactions": [{"sort": "scission of one of its C–H bonds on the face's metal atoms", "equation": "Mo(PhEt)₂ → C₁₆H₁₉Mo* + H*, by C–H scission, on the face's metal atoms", "outcome": "Its products didn't keep their bonds as DFT relaxed them."}, {"sort": "scission of its Mo–PhEt bond", "equation": "Mo(PhEt)₂ → Mo(PhEt)* + PhEt*", "outcome": "Its products didn't keep their bonds as DFT relaxed them."}], "not_searched": ["No attack on the inhibitor was searched, since none of the usual sorts suits it and this precursor.", "The clean face's reaction Mo(PhEt)₂ → C₁₆H₁₉Mo* + H*, by C–H scission, with the H going to the face's N wasn't searched here."], "rates": {"celsius": [150, 250, 350], "gas_pressure_Pa": 10, "log10_collisions_with_a_site_per_second": [4.2, 4.1, 4.1], "the_whole_molecule": {"vibrations": "estimated", "entropy_of_adsorption_J_per_mol_K_at_250_C_and_1_bar": -202, "desorption": {"log10_prefactor_per_second_at_250_C": 18.4, "arrhenius_activation_energy_eV_at_250_C": {"r²SCAN+rVV10": 0.68, "rev-vdW-DF2": 0.61, "optB88-vdW": 0.92}, "log10_rate_constant_per_second": {"r²SCAN+rVV10": [10.4, 11.9, 13.0], "rev-vdW-DF2": [11.2, 12.6, "at once"], "optB88-vdW": [7.5, 9.6, 11.0], "spread": [3.7, 3.0, null]}}, "log10_share_of_sites_taken_if_it_did_not_react": {"r²SCAN+rVV10": [-6.2, -7.8, -8.9], "rev-vdW-DF2": [-7.0, -8.5, -9.5], "optB88-vdW": [-3.3, -5.5, -6.9], "spread": [3.7, 3.0, 2.6]}}}, "notes_on_the_results": {"doubts": ["The relaxation of the free precursor ran out of steps, with a largest force of 0.04 eV/Å.", "No reaction with lasting products was found, which doesn't show that there is none."]}}, "on_the_layer_with_one_molecule_missing": {"doubts": ["Some of these results are doubtful; see the notes after them."], "the_layer_alone": {"room_above_the_roomiest_site_Å": 3.6, "work_function_eV": 3.14, "dipole_e_Å": -0.61}, "binding": {"value": {"quantity": "adsorption energy of the whole precursor, which is negative where it binds", "eV": {"r²SCAN+rVV10": -1.05, "optB88-vdW": -1.22, "rev-vdW-DF2": -0.85}, "agreement": "The slab's 3 methods with dispersion agree on the sign, and span 0.37 eV, or 35% of r²SCAN+rVV10's value."}, "held_by": "no bond or hydrogen bond, going by distances", "shortest_distances_Å": {"its H to the face's Ti": 2.74}, "height_of_its_Mo_above_the_undisturbed_layer's_highest_heavy_atom_Å": 0.1, "bader_charge_of_the_bound_molecule_e": 0.02}, "reactions": [{"sort": "scission of one of its C–H bonds on the face's metal atoms", "equation": "Mo(PhEt)₂ → C₁₆H₁₉Mo* + H*, by C–H scission, on the face's metal atoms", "outcome": "DFT converged a saddle. On the way in between the inhibitors, the potential found no hump that lay above both its own top of the reaction and a level 1.1 eV under the gas.", "doubts": ["Some of these results are doubtful; see the notes after them."], "values": [{"quantity": "energy of the saddle, from the layer and the gas apart", "eV": {"r²SCAN+rVV10": 0.4, "optB88-vdW": 0.31, "rev-vdW-DF2": 0.67}, "agreement": "The slab's 3 methods with dispersion agree on the sign, and span 0.36 eV, or 90% of r²SCAN+rVV10's value."}, {"quantity": "barrier, from the bound precursor to the saddle", "eV": {"r²SCAN+rVV10": 1.45, "optB88-vdW": 1.53, "rev-vdW-DF2": 1.52}, "agreement": "The slab's 3 methods with dispersion span 0.08 eV, or 6% of r²SCAN+rVV10's value."}, {"quantity": "reaction energy with all the products on the surface, from the layer and the gas apart", "eV": {"r²SCAN+rVV10": 0.2, "optB88-vdW": 0.11, "rev-vdW-DF2": 0.58}, "agreement": "The slab's 3 methods with dispersion agree on the sign, and span 0.47 eV, or 235% of r²SCAN+rVV10's value."}], "states": [{"state": "the reaction's top", "energy_eV": 0.4, "lengths_Å": {"C226–H236": 1.57, "H236–Ti124": 2.81, "C226–Ti123": 2.34}, "height_of_its_Mo_above_the_undisturbed_layer's_highest_heavy_atom_Å": -0.5, "bonded_neighbours_Å": {"Ti123": "N159 2.10, N156 2.10, N155 2.15, N158 2.15, N103 2.17, C226 2.34", "Ti124": "N104 2.00, N160 2.09, N157 2.11, N159 2.12, N156 2.13", "C226": "C227 1.44, C225 1.45, Ti123 2.34, Mo221 2.36", "H236": "Mo221 1.80"}, "bader_charges_e": {"Ti123": 1.92, "Ti124": 1.84, "C226": -0.28, "H236": -0.12}, "work_function_eV": 2.2, "dipole_e_Å": 0.32}, {"state": "the products on the surface", "energy_eV": 0.2, "lengths_Å": {"C226–H236": 2.85, "H236–Ti124": 1.89, "C226–Ti123": 2.14}, "height_of_its_Mo_above_the_undisturbed_layer's_highest_heavy_atom_Å": -1.3, "bonded_neighbours_Å": {"Ti123": "N159 2.10, N156 2.13, N158 2.13, N155 2.14, N103 2.23, C226 2.14", "Ti124": "H236 1.89, N157 2.12, N160 2.12, N159 2.13, N156 2.14, N104 2.18", "C226": "C225 1.43, C227 1.44, Ti123 2.14, Mo221 2.30", "H236": "Mo221 1.81, Ti124 1.89"}, "bader_charges_e": {"Ti123": 1.95, "Ti124": 1.91, "C226": -0.45, "H236": -0.53}, "work_function_eV": 3.4, "dipole_e_Å": -0.86}], "positions_Å": {"the reaction's top": "N103 12.02 9.35 10.26; N104 14.70 10.69 10.24; Ti123 12.07 9.38 12.42; Ti124 14.71 10.70 12.24; N155 10.03 10.02 12.38; N156 12.70 11.38 12.36; N157 15.36 12.70 12.40; N158 11.36 7.34 12.39; N159 14.05 8.69 12.33; N160 16.68 10.03 12.37; Mo221 13.59 10.48 16.50; C222 14.82 7.28 18.70; C223 14.47 7.18 17.23; C224 13.47 8.19 16.73; C225 13.43 8.51 15.35; C226 12.46 9.39 14.73; C227 11.54 9.97 15.67; C228 11.54 9.67 17.05; C229 12.51 8.78 17.58; H230 13.96 7.07 19.35; H231 15.60 6.55 18.96; H232 15.20 8.28 18.95; H233 14.06 6.18 17.02; H234 15.37 7.27 16.62; H235 14.22 8.11 14.73; H236 13.41 10.64 14.72; H237 10.84 10.72 15.32; H238 10.82 10.15 17.71; H239 12.53 8.59 18.64; C240 12.85 13.42 20.13; C241 12.44 12.29 19.18; C242 13.50 12.03 18.15; C243 14.61 11.20 18.44; C244 15.62 10.93 17.49; C245 15.58 11.61 16.25; C246 14.53 12.53 15.99; C247 13.47 12.70 16.90; H248 12.08 13.60 20.88; H249 13.78 13.18 20.65; H250 13.01 14.35 19.58; H251 11.51 12.55 18.68; H252 12.26 11.38 19.76; H253 14.61 10.65 19.37; H254 16.44 10.27 17.73; H255 16.36 11.46 15.51; H256 14.51 13.00 15.01; H257 12.64 13.36 16.68"}, "notes_on_the_results": {"doubts": ["Its saddle wasn't followed down to the reactants and the products."]}}, {"sort": "scission of its Mo–PhEt bond", "equation": "Mo(PhEt)₂ → Mo(PhEt)* + PhEt*"}], "not_searched": ["No attack on the inhibitor was searched, since none of the usual sorts suits it and this precursor.", "The clean face's reaction Mo(PhEt)₂ → C₁₆H₁₉Mo* + H*, by C–H scission, with the H going to the face's N wasn't searched here."], "rates": {"celsius": [150, 250, 350], "gas_pressure_Pa": 10, "log10_collisions_with_a_site_per_second": [4.2, 4.1, 4.1], "the_whole_molecule": {"vibrations": "estimated", "entropy_of_adsorption_J_per_mol_K_at_250_C_and_1_bar": -202, "desorption": {"log10_prefactor_per_second_at_250_C": 18.4, "arrhenius_activation_energy_eV_at_250_C": {"r²SCAN+rVV10": 0.94, "rev-vdW-DF2": 0.74, "optB88-vdW": 1.11}, "log10_rate_constant_per_second": {"r²SCAN+rVV10": [7.3, 9.4, 10.9], "rev-vdW-DF2": [9.7, 11.4, 12.5], "optB88-vdW": [5.3, 7.8, 9.5], "spread": [4.4, 3.6, 3.0]}}, "log10_share_of_sites_taken_if_it_did_not_react": {"r²SCAN+rVV10": [-3.1, -5.3, -6.8], "rev-vdW-DF2": [-5.5, -7.2, -8.4], "optB88-vdW": [-1.1, -3.7, -5.4], "spread": [4.4, 3.5, 3.0]}}, "reactions": [{"equation": "Mo(PhEt)₂ → C₁₆H₁₉Mo* + H*, by C–H scission, on the face's metal atoms", "note": "By r²SCAN+rVV10 at 150 °C its H could return within a second, so its rate holds only if that H is carried off.", "vibrations": "estimated", "over_its_transition_state_from_the_bound_molecule": {"log10_prefactor_per_second_at_250_C": 12.0, "arrhenius_activation_energy_eV_at_250_C": {"r²SCAN+rVV10": 1.3, "rev-vdW-DF2": 1.37, "optB88-vdW": 1.38}, "log10_rate_constant_per_second": {"r²SCAN+rVV10": [-3.5, -0.6, 1.4], "rev-vdW-DF2": [-4.3, -1.2, 0.9], "optB88-vdW": [-4.5, -1.4, 0.8], "spread": [1.0, 0.8, 0.6]}}, "log10_reverse_rate_constant_per_second": {"r²SCAN+rVV10": [11.0, 11.3, 11.6], "rev-vdW-DF2": [12.2, 12.4, 12.5], "optB88-vdW": [10.9, 11.3, 11.5], "spread": [1.3, 1.1, 1.0]}, "log10_chance_that_a_colliding_molecule_reacts_before_it_leaves": {"r²SCAN+rVV10": [-10.8, -10.0, -9.4], "rev-vdW-DF2": [-14.1, -12.7, -11.7], "optB88-vdW": [-9.8, -9.2, -8.7], "spread": [4.3, 3.5, 3.0]}, "log10_rate_per_site_per_second_if_it_were_the_only_reaction": {"r²SCAN+rVV10": [-6.6, -5.9, -5.4], "rev-vdW-DF2": [-9.9, -8.6, -7.6], "optB88-vdW": [-5.6, -5.1, -4.7], "spread": [4.3, 3.5, 2.9]}}, {"equation": "Mo(PhEt)₂ → Mo(PhEt)* + PhEt*"}]}, "notes_on_the_results": {"doubts": ["The relaxation of the free precursor ran out of steps, with a largest force of 0.04 eV/Å."]}}, "run_times": ["annealing of the layer with the learned potential PET-MAD and D3(BJ), 2 runs (220 to 235 atoms): 536 to 1,223 s each on 16 vCPUs (AMD EPYC, Intel Xeon).", "search for the precursor's poses on the layer with the learned potential PET-MAD and D3(BJ), 2 runs (257 to 272 atoms): 1,872 to 2,268 s each on 16 vCPUs (AMD EPYC).", "search for the precursor's reaction in the layer with the learned potential PET-MAD and D3(BJ), 4 runs (257 to 272 atoms): 4,439 to 8,249 s each on 16 vCPUs (AMD EPYC, Intel Xeon).", "r²SCAN+rVV10 relaxation of a molecule in the DFT code, with the learned potential PET-MAD choosing the steps, 2 runs (37 atoms): 326 to 359 s each on 16 vCPUs (AMD EPYC).", "r²SCAN+rVV10 single point of a molecule in the DFT code, with a search for lower electronic states (37 atoms): 54 s on 16 vCPUs (AMD EPYC).", "r²SCAN+rVV10 relaxation, with the learned potential PET-MAD choosing the steps, 9 runs (257 to 272 atoms): 274 to 1,653 s each on 32 vCPUs (AMD EPYC, Intel Xeon).", "anneals by molecular dynamics, and relaxations with a learned potential, and not DFT, 5 runs (257 to 272 atoms): 132 to 182 s each on one shared H100.", "r²SCAN+rVV10 single point, with a search for lower electronic states, 6 runs (257 to 272 atoms): 570 to 911 s each on 32 vCPUs (AMD EPYC, Intel Xeon).", "r²SCAN+rVV10 relaxation, with the learned potential PET-MAD choosing the steps, 5 runs (220 to 235 atoms): 79 to 976 s each on 16 vCPUs (AMD EPYC, Intel Xeon).", "r²SCAN+rVV10 single point, with a search for lower electronic states, 2 runs (220 to 235 atoms): 1,969 to 3,554 s each on 16 vCPUs (Intel Xeon).", "rev-vdW-DF2 single point, with a search for lower electronic states, 2 runs (220 to 235 atoms): 438 to 1,540 s each on 16 vCPUs (Intel Xeon).", "optB88-vdW single point, with a search for lower electronic states, 2 runs (220 to 235 atoms): 697 to 1,957 s each on 16 vCPUs (AMD EPYC, Intel Xeon).", "rev-vdW-DF2 single point of a molecule in the DFT code, with a search for lower electronic states (37 atoms): 45 s on 16 vCPUs (Intel Xeon).", "optB88-vdW single point of a molecule in the DFT code, with a search for lower electronic states (37 atoms): 25 s on 16 vCPUs (AMD EPYC).", "rev-vdW-DF2 single point, with a search for lower electronic states, 6 runs (257 to 272 atoms): 244 to 951 s each on 32 vCPUs (AMD EPYC, Intel Xeon).", "optB88-vdW single point, with a search for lower electronic states, 6 runs (257 to 272 atoms): 309 to 583 s each on 32 vCPUs (AMD EPYC, Intel Xeon).", "r²SCAN+rVV10 search for a saddle in the DFT code, with the learned potential PET-MAD choosing the steps, 4 runs (257 atoms): 437 to 4,996 s each on 32 vCPUs (AMD EPYC, Intel Xeon)."]}